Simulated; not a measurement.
{"formula": "SnGeTe2", "space_group": "R-3m", "property": "relaxed structure and formation energy", "method": {"name": "r²SCAN+rVV10", "program": "our DFT code", "known_error": "On compounds with a large volume per atom in our tests, it missed measured formation enthalpies by 0.06 eV per atom and volumes by 1.7% on average. Its competing phases and elements may have used any of our builds. Put on one zero, their energies agreed within 0.13 meV per atom in nine of ten, but about one magnetic run in fifty ended in another state."}, "notes": ["The hull is built from a list of measured and predicted phases of these elements, in the same method. Most of those were relaxed by a learned potential and then loosely by DFT, which in a few left the potential's cell as it was.", "The formation energy is relative to grey Sn, diamond Ge and trigonal Te.", "Our list of phases has no other structure of this formula, so none was compared.", "With spin–orbit coupling a gap in r²SCAN+rVV10 is usually too narrow, so it needn't be nearer the real one than the gap without."], "caution": "Some of these results are doubtful; see the notes after them.", "structure": {"cell": {"a": 4.337, "c": 21.304}, "sites": [["Sn", "3a", 0, 0, 0], ["Ge", "3b", 0, 0, 0.5], ["Te", "6c", 0, 0, 0.2443]], "relaxed_in": "r²SCAN+rVV10", "before_relaxation": {"source": "a calculated one from the Alexandria database", "space_group": "R-3m", "cell": {"a": 4.382, "c": 21.55}, "sites": [["Sn", "3a", 0, 0, 0], ["Ge", "3b", 0, 0, 0.5], ["Te", "6c", 0, 0, 0.244]]}}, "values": {"formation_energy_eV_per_atom": -0.14, "energy_above_hull_meV_per_atom": 36, "cohesive_energy_eV_per_atom": 3.27, "band_gap_eV": 0.18, "gap_is_direct": false, "least_direct_gap_eV": 0.22, "density_g_per_cm3": 6.41, "volume_Å3_per_atom": 28.92, "magnetic_order": "none", "formation_energy_with_spin_orbit_eV_per_atom": -0.128, "band_gap_with_spin_orbit_eV": 0.0, "states_at_fermi_level_with_spin_orbit_per_eV_per_atom": 0.002, "dimensions_of_bonding": 3, "is_polar": false, "nearest_neighbours_Å": {"Ge–Te": 3.0, "Sn–Te": 3.14}, "neighbours": {"Sn": "6 Te at 3.14 Å [SnTe₆ octahedron]", "Ge": "6 Te at 3.00 Å [GeTe₆ octahedron]", "Te": "3 Ge at 3.00 Å and 3 Sn at 3.14 Å"}, "lowest_mixture_of_other_formulas": [{"formula": "GeTe", "space_group": "R-3m", "share_of_atoms": 0.5, "formation_energy_eV_per_atom": -0.069, "structure_is_from": "Alexandria"}, {"formula": "SnTe", "space_group": "Fm-3m", "share_of_atoms": 0.5, "formation_energy_eV_per_atom": -0.283, "structure_is_from": "the Materials Project"}], "energy_above_that_mixture_meV_per_atom": 36}, "notes_on_the_results": {"notes": ["A learned potential took the relaxation's first steps, and DFT finished it. Its relaxation looked for no distortion of lower symmetry, except any that an order of spins or orbitals brings. A separate calculation of its harmonic phonons, in the same method, gave an imaginary mode. That may mean that the crystal would distort at 0 K. These values are for the structure as given.", "The values with spin–orbit coupling rest on a further run, with no atom moved. All the others leave it out. In our tests on six compounds, our DFT code and VASP differed by 0.01 eV per atom on average in the coupling's effect on the formation energy. The states at the Fermi level that it has with the coupling are averaged over about 0.1 eV, and the mesh of k-points doesn't resolve so few.", "With a gap as narrow as this crystal's, r²SCAN+rVV10 can put the wrong valley lowest, as it does in Ge.", "Through its 6 Te, Sn shares edges with 6 Sn and 6 Ge, and corners with 6 Ge. Through its 6 Te, Ge shares edges with 6 Sn and 6 Ge, and corners with 6 Sn.", "The relaxed crystal is itself among the listed phases, one from Alexandria.", "No moments survive from a start with parallel spins.", "The band gap is indirect, from Γ to the zone-boundary point k = (0, 0.5, 1). The least direct gap lies at the zone-boundary point k = (0, 0.5, 1). Here k is in the reciprocal axes of the conventional cell.", "With spin–orbit coupling it has no gap, as the valence and conduction bands overlap by at least 0.03 eV.", "In r²SCAN+rVV10, a gap as narrow as this crystal's is often half the real one, or less."]}, "run_times": {"relaxation_and_ground_state": ["The learned potential PET-MAD, first guess at the structure, which DFT may not use (4 atoms): 13 s on 4 vCPUs (AMD EPYC).", "Our DFT code, r²SCAN+rVV10 single point, 5 runs (4 atoms): from 4 s (108 k-points, spin-polarised, light settings) to 6 s (392 k-points) on 4 vCPUs (AMD EPYC), summing to 23 s.", "Our DFT code, r²SCAN+rVV10 relaxation (4 atoms, 196 k-points, 5 steps): 8 s on 4 vCPUs (AMD EPYC).", "Our DFT code, r²SCAN+rVV10 single point with band energies, 4 runs (4 atoms, 196 k-points): from 4 s (bands at 10 k-points) to 7 s (bands at 37 k-points) on 4 vCPUs (AMD EPYC), summing to 22 s.", "Our DFT code, r²SCAN+rVV10+SOC single point with band energies (4 atoms, 108 k-points, bands at 8 k-points): 7 s on 4 vCPUs (AMD EPYC).", "Our DFT code, r²SCAN+rVV10+SOC single point with density of states (4 atoms, 1,323 k-points): 45 s on 16 vCPUs (AMD EPYC).", "Together these used 17 vCPU-minutes."]}}